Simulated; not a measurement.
{"formula": "YHI2", "space_group": "R3m", "property": "spin–orbit splittings at the band edges", "method": {"name": "r²SCAN with spin–orbit coupling", "program": "dft", "known_error": "In our tests on 11 semiconductors with no atom heavier than tellurium, r²SCAN's split-off energies were typically 5% under the measured ones (in Carrier and Wei, arXiv:cond-mat/0403409), while its gaps are usually too narrow, and its spin splittings have had only one test against measurement (Sakano et al., arXiv:1205.3005)."}, "notes": ["The bands, and so the gap, were made self-consistent with spin–orbit coupling, with no atom moved.", "Coordinates of k are in the reciprocal axes of the conventional cell.", "The remaining notes are on the crystal's structure and ground state.", "The gap of a halide in r²SCAN+rVV10 is typically 25 to 35% too narrow, by our tests.", "With spin–orbit coupling a gap in r²SCAN+rVV10 is usually too narrow, so it needn't be nearer the real one than the gap without."], "values": {"r²SCAN_gap_without_the_coupling_eV": 3.17, "r²SCAN_gap_with_the_coupling_eV": 3.01, "valence_top_at": "zone-boundary point k = (0, 0, 1.5)", "conduction_bottom_at": "near k = (0.12, 0.13, 0)", "valence_spin_splitting_meV": 0, "valence_spin_splitting_coefficient_α_eV_Å": "under 0.05", "conduction_spin_splitting_meV": 20}, "structure": {"cell": {"a": 3.984, "c": 23.173}, "sites": [["Y", "3a", 0, 0, 0], ["H", "3a", 0, 0, 0.3333], ["I", "3a", 0, 0, 0.5755], ["I", "3a", 0, 0, 0.7578]], "relaxed_in": "r²SCAN+rVV10", "starting_structure": "a calculated one from the Open Quantum Materials Database"}, "ground_state": {"method": "r²SCAN+rVV10", "program": "dft", "energy_above_hull_meV_per_atom": 0, "magnetic_order": "none"}, "notes_on_the_results": {"notes": ["Without the coupling, neither edge is a threefold level that lies clear of the other bands, so no split-off energy is given.", "Spins at the valence edge: the band's two branches lie within 1 meV of each other. Near the zone-boundary point k = (0, 0, 1.5) they have no splitting that is linear in k, or one with a coefficient under 0.05 eV Å.", "Spins at the conduction edge: the band's two branches lie 20 meV apart, with their spins along [1 0 3]. The edge is a valley away from the k-points at which time reversal makes them meet, so it has no linear coefficient.", "The remaining notes are on the crystal's structure and ground state.", "The crystal's relaxation began in space group Cm with 4 atoms in the primitive cell, and ended within 0.03 Å of the higher symmetry of space group R3m."]}, "run_times": {"this_property": ["r²SCAN single point, 2 runs (4 atoms): 9 s (100 k-points) and 13 s (405 k-points) on 4 vCPUs.", "r²SCAN single point with band energies, 4 runs (4 atoms, 100 k-points): from 6 s (bands at 5 k-points) to 17 s (bands at 34 k-points) on 4 vCPUs, summing to 47 s.", "r²SCAN+SOC single point with band energies (4 atoms, 100 k-points, with a search for the band edges over many further k-points): 12 s on 16 vCPUs (AMD EPYC).", "Together these used 7.8 vCPU-minutes."]}}